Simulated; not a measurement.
{"formula": "SrNiIn5", "space_group": "P4/mmm", "property": "orbital make-up of the electronic states", "method": {"name": "r²SCAN, with Löwdin's projections of the states", "program": "our DFT code", "known_error": "In our tests on 61 crystals, our DFT code and VASP agreed within 0.05 eV on a centre and 1 point on a share nine times in ten, but another choice of orbitals often changes a share by 10 to 60% of itself, and typically moves a centre by 0.1 eV, or by 0.3 for an early metal's d and 0.7 for a metal's p."}, "notes": ["Our DFT code projects the states on free atoms' orbitals, made orthogonal by Löwdin's method, and our own script averages over energy, so counts and shares are approximate.", "A shell's centre is the mean energy of the middle 80% of its filled states, over all its element's atoms, and its marks are the means around their 10% and 90% points. Its count includes its share of the bonds, so a formally empty shell has one too.", "Energies are from the Fermi level, and states are counted down to −12 eV, or −17 for In 5s and In 5p. A shell may have gaps between its marks, so its centre is a mean and needn't be a level. Weight in a distant band can pull a mark far out, and the centre too.", "Densities of states are of both spins, and are converged to about 5%, except beside narrow peaks and in dips. Those at the Fermi level are averaged over about 0.1 eV, so beside a steep edge they take in its tail.", "The rest of the states lies in shells that aren't named, such as most elements' outer s, or in no orbital, as between the atoms. Most metals' empty p shells aren't projected on, so their neighbours' counts and shares take in part of that weight.", "The empty d shell of Sr is projected on for the shares, and not for the counts.", "The d shell of Sr is wide enough to take in part of the neighbours' states, so its weight at the Fermi level can be too high.", "These states are calculated without spin–orbit coupling, which would split In 5p."], "structure": {"cell": {"a": 4.676, "c": 7.666}, "sites": [["Sr", "1a", 0, 0, 0], ["Ni", "1b", 0, 0, 0.5], ["In", "1c", 0.5, 0.5, 0], ["In", "4i", 0, 0.5, 0.3109]], "relaxed_in": "r²SCAN", "starting_structure": "a calculated one from the Alexandria database"}, "values": {"filled_shells": {"Ni 3d": {"electrons_per_atom": 8.9, "centre_eV": -1.82, "lower_mark_eV": -2.7, "upper_mark_eV": -1.1}, "In 5s": {"electrons_per_atom": 1.2, "centre_eV": -5.35, "lower_mark_eV": -8.2, "upper_mark_eV": -1.9}, "In 5p": {"electrons_per_atom": 2.1, "centre_eV": -2.91, "lower_mark_eV": -7.0, "upper_mark_eV": -0.6}}, "states_at_the_fermi_level_per_eV_per_atom": 0.4, "mean_states_per_eV_per_atom_in_ranges_from_the_fermi_level": {"−1.5 to 0 eV": 0.6, "−0.3 to 0 eV": 0.38, "0 to 0.3 eV": 0.38, "0 to 1.5 eV": 0.42}, "shares_at_the_fermi_level_percent": {"In 5p": 53, "Ni 3d": 16, "In 5s": 14, "Sr 4d": 13, "the rest": 4}, "states_at_the_fermi_level_per_eV_per_atom_of_its_element": {"Sr 4d": 0.36, "Ni 3d": 0.45, "In 5s": 0.078, "In 5p": 0.3}}, "ground_state": {"method": "r²SCAN", "program": "our DFT code", "energy_above_hull_meV_per_atom": 63, "magnetic_order": "none"}, "notes_on_the_results": {"notes": ["Within 1.5 eV of the Fermi level the density of states, per eV and atom and averaged over about 0.1 eV, is highest (1.38) at the lower end of that range. Within 1.5 eV of the Fermi level it is lowest (0.35) at −0.30 eV."]}, "run_times": {"this_property": ["Our DFT code, r²SCAN single point with density of states, 2 runs (7 atoms, 320 k-points, 1,764-point k-mesh for the density of states): 31 to 44 s each on 4 vCPUs (AMD EPYC).", "Of these, the runs added for the analysis of the shells (methods run: r²SCAN) used 2.1 vCPU-minutes.", "Of these, the runs added for the analysis of the Fermi level (methods run: r²SCAN) used 2.9 vCPU-minutes.", "A calculation may also rest on runs that weren't added for it."]}}